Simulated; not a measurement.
{"formula": "Ba2Pd6AgB", "space_group": "R-3m", "property": "plasma frequency and Fermi velocity", "method": {"name": "r²SCAN", "program": "The DFT code and BoltzTraP2 26.3.1", "known_error": "In our tests on 28 metals, its plasma frequencies missed the measured ones by 13% in the median and were mostly too high, most of all in the magnets Fe and FeSn, at 1.7 and 2.6 times the measured."}, "notes": ["BoltzTraP2 interpolated the bands from 786 irreducible k-points. The sums over the Fermi surface are at 300 K, without spin–orbit coupling. The plasma frequency is Drude's, unscreened. All electrons are taken to have one mean free path λ, which isn't calculated. Correlations that make electrons heavier are left out."], "values": {"plasma_frequency_eV": 2.65, "rms_fermi_velocity_1e5_m_per_s": 5.08, "resistivity_times_mean_free_path_1e-16_ohm_m2": 37.5, "lowest_plasma_frequency_eV": 2.52, "highest_plasma_frequency_eV": 2.72, "resistivity_times_mean_free_path_along_best_axis_1e-16_ohm_m2": 37.4, "resistivity_times_mean_free_path_along_worst_axis_1e-16_ohm_m2": 37.5}, "structure": {"cell": {"a": 5.92, "c": 19.931}, "sites": [["Ba", "6c", 0, 0, 0.2784], ["Pd", "18h", 0.1582, 0.8418, 0.1122], ["Ag", "3a", 0, 0, 0], ["B", "3b", 0, 0, 0.5]], "relaxed_in": "r²SCAN", "starting_structure": "a calculated one from the Alexandria database"}, "ground_state": {"method": "r²SCAN", "program": "dft", "energy_above_hull_meV_per_atom": 40, "magnetic_order": "none"}, "notes_on_the_results": {"notes": ["The plasma frequency is 2.72 eV in the ab plane and 2.52 along c, with a root mean square of 2.65. On their own k-mesh, these sums have 0.21 states per eV and atom at the Fermi level.", "The resistivity times λ is 37.4 × 10⁻¹⁶ Ω m² in the ab plane and 37.5 along c, with a harmonic mean of 37.5."]}, "run_times": {"this_property": ["r²SCAN single point with band energies (10 atoms, 245 k-points, bands at 49 k-points): 22 s on 4 vCPUs (AMD EPYC).", "r²SCAN single point with band energies, 6 runs (10 atoms, 245 k-points): from 15 s (bands at 146 k-points) to 23 s (bands at 786 k-points) on 16 vCPUs (AMD EPYC), summing to 2.1 min.", "BoltzTraP2, band interpolation and Boltzmann transport, 4 runs (10 atoms, 3 bands): from 3 s (49 irreducible k-points) to 5 s (786 irreducible k-points) on 4 vCPUs (AMD EPYC), summing to 14 s.", "Together these used 36 vCPU-minutes."]}}